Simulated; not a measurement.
{"formula": "FeV2O5", "space_group": "Cmcm", "property": "band gap and magnetic moments under pressure", "method": {"name": "r²SCAN+U (U = 2.5 eV on Fe and 1 eV on V), from cells of slightly less and more volume with the shape and atoms relaxed, at 0 K", "program": "dft", "known_error": "In our tests of r²SCAN on nine mostly stiff crystals without moments, the gap's dE/d ln V was on average 1.0 eV from the measured one and its dE/dP 7 meV per GPa, though a soft crystal's error per GPa can be many times that, and those tests say nothing of a magnet's slopes."}, "notes": ["The remaining notes are on the crystal's structure and ground state.", "In our tests on oxides, the gap in r²SCAN with a U missed measured ones by 0.5 eV on average, and was about as often too wide as too narrow.", "r²SCAN+U can choose the wrong magnetic order, or give one to a crystal that really has none."], "caution": "Some of these results are doubtful; see the notes after them.", "values": {"gap_slope_with_pressure_meV_per_GPa": -3.6, "gap_slope_with_log_volume_eV": 0.68, "least_direct_gap_slope_with_log_volume_eV": 0.83, "log_moment_slope_with_log_volume": 0.27, "hydrostatic_bulk_modulus_GPa": 189}, "structure": {"cell": {"a": 3.667, "b": 9.763, "c": 10.008}, "sites": [["Fe", "4c", 0, 0.193, 0.25], ["V", "8f", 0, 0.1337, 0.5577], ["O", "4c", 0, 0.7681, 0.25], ["O", "8f", 0, 0.0488, 0.1133], ["O", "8f", 0, 0.3134, 0.067]], "relaxed_in": "r²SCAN+U (U = 2.5 eV on Fe and 1 eV on V)", "starting_structure": "a calculated one from the Open Quantum Materials Database"}, "ground_state": {"method": "r²SCAN+U", "program": "dft", "energy_above_hull_meV_per_atom": 25, "band_gap_eV": 0.33, "magnetic_order": "antiferromagnetic"}, "notes_on_the_results": {"notes": ["With 1% less and more volume (steps of 0.01 in ln V), and the shape and atoms relaxed, in the same magnetic order, the pressure changes by +1.93 and −1.85 GPa, which is a bulk modulus of 189 GPa. Each 1% of volume changes a by 0.19%, b by 0.36% and c by 0.44%.", "The r²SCAN+U gap changes by −7 meV when squeezed and by +7 meV when stretched, so dE/d ln V is 0.68 eV and dE/dP is −3.6 meV per GPa.", "The least direct gap changes by −8 meV when squeezed and by +8 meV when stretched, so its dE/d ln V is 0.83 eV and its dE/dP is −4.4 meV per GPa.", "The integral of the spin density's size, which is 0.96 μB per atom, changes by −0.27% when squeezed and by +0.27% when stretched, so d ln m/d ln V is 0.27.", "A slope of under 1 eV in the volume is within the method's error, so even its sign is unsure."]}, "run_times": {"this_property": ["r²SCAN+U relaxation in a fixed cell, 7 runs (32 atoms, 120 k-points, spin-polarised): from 33 s (3 steps) to 2.5 min (5 steps) on 16 vCPUs, summing to 11 min.", "r²SCAN+U single point with band energies, 3 runs (32 atoms, 120 k-points, spin-polarised): from 23 s (bands at 36 k-points) to 85 s (bands at 49 k-points) on 16 vCPUs, summing to 2.7 min.", "Together these used 3.5 vCPU-hours."]}}